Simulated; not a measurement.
{"formula": "Ba5Au2", "space_group": "C2/c", "property": "magnetic moments under pressure", "method": {"name": "r²SCAN, from cells of slightly less and more volume with the shape and atoms relaxed, at 0 K", "program": "dft", "known_error": "In our tests of r²SCAN on three strongly magnetic metals, the net moment's fall with pressure was within 12% of the measured one in two of them, but three times too small in YFe₂, and in 29 crystals whose d ln m/d ln V was 1 or more, another meta-GGA found no magnetic order in half, and typically differed by a factor of two in the rest."}, "notes": ["The values leave out spin–orbit coupling.", "The remaining notes are on the crystal's structure and ground state.", "r²SCAN can give a metal moments that are too large, or that the real one lacks, and can choose the wrong order."], "caution": "Some of these results are doubtful; see the notes after them.", "structure": {"cell": {"a": 19.71, "b": 7.737, "c": 8.436, "beta": 98}, "sites": [["Ba", "4e", 0, 0.0687, 0.25], ["Ba", "8f", 0.0949, 0.4065, 0.9182], ["Ba", "8f", 0.2124, 0.0623, 0.3282], ["Au", "8f", 0.1085, 0.1983, 0.5828]], "relaxed_in": "r²SCAN", "starting_structure": "a calculated one from the Open Quantum Materials Database"}, "values": {"log_moment_slope_with_log_volume": 0.76, "hydrostatic_bulk_modulus_GPa": 13.3}, "ground_state": {"method": "r²SCAN", "program": "dft", "energy_above_hull_meV_per_atom": 9, "magnetic_order": "ferromagnetic", "kind_of_order_is_decided_in_this_method": false}, "notes_on_the_results": {"notes": ["With 2% less and more volume (steps of 0.02 in ln V), and the shape and atoms relaxed, in the same magnetic order, the pressure changes by +0.28 and −0.26 GPa, which is a bulk modulus of 13.3 GPa. Each 1% of volume changes a by 0.58%, b by 0.23% and c by 0.18%, and the angles too.", "The integral of the spin density's size, which is 0.32 μB per atom, changes by −1.90% when squeezed and by +1.15% when stretched, so d ln m/d ln V is 0.76. The net moment changes by −0.028 and +0.015 μB per formula unit.", "Its elastic constants didn't settle whether the structure is mechanically stable, and these results are for it with its symmetry kept."]}, "run_times": {"this_property": ["r²SCAN relaxation in a fixed cell, 7 runs (14 atoms, 162 k-points, spin-polarised): from 2.2 min (3 steps) to 16 min (5 steps) on 16 vCPUs, summing to 44 min."]}}